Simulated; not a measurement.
{"material": "amorphous Si₇₁Na₁₉Al₁₀ oxide", "family": "silicate glasses and oxynitrides", "design": {"base": "Si", "second": "Na", "second_percent": 19, "third": "Al", "third_percent": 10, "fourth": null, "fourth_percent": 0, "nitrogen": 0}, "nominal_atomic_percent": {"Al": 3.75, "Na": 7.13, "O": 62.48, "Si": 26.64}, "method": "One cell of this glass, which learned potentials quenched from the melt and DFT then relaxed. One cell's values scatter about the glass's. Springs kept the hot anions from pairing. So fast a quench leaves more disorder than a real glass has, and the composition may really crystallise or unmix. VASP then calculated the cells in r²SCAN+rVV10 at one k-point, without spin. A learned potential proposes how the ions follow a strain or a field, and directions in which it slides are pinned. That can leave one cell's modulus a fifth too high. The moduli are Voigt's averages, an upper bound. Neighbours are counted within 1.32 times the cation's usual distance to its three nearest anions, and their means are over the cations. The mean bond length averages each kind of bond's median. The formation energy is from the elements' crystals and molecules, with no correction. The electrons' responses are plain r²SCAN's. The spectrum is of independent electrons on a finer mesh, with the empty bands raised by HSE06's shift. Tauc's line is fitted where α is 30,000 to 200,000 per cm, and no gap is given where it ends well below the cells' lowest transitions. The index is at 633 nm, from ε∞ in a finite field, with that spectrum's dispersion.", "check_against_measurements": {"summary": "Against measurements on dense films and bulk glasses of oxides and oxynitrides, this method's mean error, and its root-mean-square error in a change, were: density 1% low and 5% (45 cases); Young's modulus 18% low and 21% (29 cases); index 1% high and 3% (34 cases); dielectric constant κ 3% low and 37% (76 cases); Tauc gap 13% low and 23% (31 cases, and 1 with no value). Over amorphous materials of all sorts, they were 1% high and 2% for 50 bond lengths, and 1% high and 13% for 53 coordination numbers. No formation energy or thermal conductivity was compared.", "properties": {"density": {"bar": "met", "least_change_taken_as_resolved": "12%"}, "Young's modulus": {"bar": "missed, with an error in a change of 21% (23% among films), against a bar of 11% and 64% for predicting no change", "least_change_taken_as_resolved": "26%"}, "refractive index": {"bar": "missed, with an error in a change of 4.1% among films, against a bar of 3.5% and 19% for predicting no change", "least_change_taken_as_resolved": "7%"}, "dielectric constant κ": {"bar": "missed, with an error in a change of 37% (45% among films), against a bar of 15% and 90% for predicting no change", "least_change_taken_as_resolved": "57%"}, "Tauc gap": {"bar": "missed, with an error in a change of 23%, against a bar of 9% and 39% for predicting no change", "least_change_taken_as_resolved": "26%"}, "mean bond length": {"bar": "missed, with an error in a change of 2.7% among films, against a bar of 2% and 22% for predicting no change", "least_change_taken_as_resolved": "4%"}, "mean coordination number": {"bar": "missed, with an error in a change of 13% (15% among films), against a bar of 10% and 69% for predicting no change", "least_change_taken_as_resolved": "17%"}}}, "atoms_in_the_cell": {"Al": 5, "Na": 7, "O": 63, "Si": 26}, "density_g_per_cm3": 2.344, "youngs_modulus_gpa": 50.074, "mean_coordination": 4.237, "mean_bond_length_angstrom": 1.851, "formation_energy_ev_per_atom": -2.928, "static_dielectric_constant": 5.296, "refractive_index": 1.485, "tauc_gap_ev": 6.621, "bulk_modulus_gpa": 30.654, "shear_modulus_gpa": 20.393, "electronic_dielectric_constant": 2.18, "hse06_gap_between_levels_at_gamma_ev": 5.411, "failures": [], "structure_from_the_learned_potential": {"cubic_cell_side_angstrom": 11.404, "positions_angstrom": {"Al": [[9.938, 8.498, 8.259], [6.912, 8.512, 2.172], [8.77, 3.395, 7.145], [3.127, 6.097, 11.205], [4.991, 4.16, 4.619]], "Na": [[6.471, 1.187, 6.589], [2.585, 8.166, 8.618], [7.517, 5.342, 10.197], [10.256, 8.314, 1.828], [4.86, 7.163, 4.488], [4.54, 1.888, 9.718], [11.138, 6.976, 5.079]], "O": [[10.122, 3.036, 3.268], [9.336, 10.374, 5.166], [9.159, 9.724, 9.212], [8.59, 2.846, 5.486], [5.576, 2.458, 1.568], [9.25, 10.685, 0.389], [6.398, 8.829, 0.534], [3.456, 6.144, 7.818], [6.012, 4.16, 6.032], [8.059, 4.941, 7.518], [6.643, 7.49, 9.58], [1.35, 5.141, 6.376], [0.045, 0.038, 6.48], [5.684, 4.796, 8.602], [0.246, 4.475, 1.633], [3.667, 4.656, 10.269], [10.464, 4.57, 5.354], [7.211, 11.265, 4.122], [10.838, 8.891, 6.767], [0.284, 9.76, 4.381], [11.083, 5.155, 9.724], [6.231, 6.751, 6.972], [0.35, 2.635, 9.989], [4.961, 0.194, 2.885], [4.528, 7.118, 11.151], [1.808, 10.821, 2.346], [9.564, 0.183, 2.821], [3.396, 3.794, 7.651], [2.796, 9.932, 4.833], [5.738, 5.131, 3.378], [5.035, 10.977, 5.423], [7.682, 2.365, 8.097], [2.326, 6.008, 1.329], [2.689, 0.518, 6.644], [10.436, 1.544, 0.576], [10.925, 0.102, 9.878], [1.13, 3.814, 4.035], [7.99, 1.611, 1.334], [0.91, 2.561, 6.279], [0.257, 6.857, 2.96], [3.262, 1.651, 1.766], [1.523, 0.746, 0.06], [7.326, 6.826, 2.218], [8.349, 0.736, 9.958], [6.396, 9.3, 7.683], [8.346, 4.917, 3.747], [3.687, 5.186, 5.248], [8.385, 9.275, 2.827], [10.364, 3.382, 7.84], [11.308, 6.759, 0.39], [3.832, 9.677, 7.357], [8.548, 7.651, 7.703], [6.78, 2.733, 10.672], [4.567, 2.584, 4.009], [1.453, 0.735, 4.451], [5.27, 0.264, 8.396], [11.094, 7.735, 9.276], [5.745, 9.121, 3.44], [0.806, 1.93, 2.259], [9.162, 3.347, 10.101], [4.803, 9.346, 9.784], [1.886, 6.684, 10.1], [7.381, 4.307, 1.348]], "Si": [[0.132, 1.271, 10.807], [8.636, 10.591, 3.722], [9.41, 10.937, 10.159], [0.743, 6.066, 1.685], [0.285, 6.591, 10.209], [5.601, 8.204, 10.687], [1.257, 1.027, 6.03], [7.173, 5.309, 2.673], [4.606, 1.756, 2.645], [6.98, 2.79, 0.909], [3.579, 10.662, 6.092], [5.711, 10.659, 3.95], [1.596, 10.607, 3.937], [0.575, 3.976, 5.547], [2.953, 5.061, 6.658], [10.816, 10.119, 5.752], [0.239, 3.335, 2.749], [1.86, 0.916, 1.639], [4.065, 4.861, 8.751], [8.0, 2.262, 9.653], [10.635, 3.662, 9.385], [6.512, 5.138, 7.192], [5.147, 10.108, 8.371], [7.003, 7.825, 7.985], [9.297, 0.66, 1.298], [9.297, 3.81, 4.424]]}}, "structure_relaxed_by_dft": {"cubic_cell_side_angstrom": 11.295, "positions_angstrom": {"Al": [[9.936, 8.381, 8.061], [6.816, 8.403, 2.192], [8.593, 3.201, 7.03], [3.041, 5.798, 11.098], [4.878, 4.139, 4.547]], "Na": [[5.505, 1.7, 6.855], [2.397, 7.965, 8.606], [7.633, 5.326, 10.165], [10.214, 8.513, 1.675], [5.018, 7.134, 4.739], [4.197, 1.575, 10.232], [10.865, 6.94, 4.942]], "O": [[10.281, 2.859, 3.301], [9.201, 10.251, 5.119], [9.292, 9.579, 9.121], [8.573, 2.69, 5.368], [5.924, 2.316, 1.986], [9.343, 10.61, 0.357], [6.188, 8.653, 0.582], [3.501, 6.028, 7.877], [5.898, 4.048, 5.977], [8.02, 4.823, 7.347], [6.588, 7.379, 9.518], [1.346, 5.174, 6.418], [0.055, 0.069, 6.357], [5.704, 4.665, 8.56], [0.04, 4.619, 1.691], [3.661, 4.341, 10.225], [10.367, 4.559, 5.273], [7.115, 11.225, 4.001], [10.803, 8.776, 6.557], [0.258, 9.813, 4.176], [10.511, 5.186, 9.656], [6.166, 6.652, 6.906], [0.309, 2.827, 9.968], [4.74, 0.126, 3.028], [4.437, 6.825, 10.982], [1.843, 10.923, 2.191], [9.546, 0.185, 2.832], [3.417, 3.693, 7.531], [2.75, 9.943, 4.709], [5.721, 5.03, 3.326], [5.022, 10.841, 5.514], [7.415, 2.285, 7.997], [2.239, 5.927, 1.324], [2.681, 0.59, 6.538], [10.69, 1.453, 0.727], [10.855, 0.285, 9.697], [1.238, 3.995, 4.01], [8.211, 1.707, 1.187], [0.905, 2.622, 6.213], [0.236, 7.055, 2.873], [3.612, 1.587, 1.408], [1.746, 0.908, 11.13], [7.325, 6.749, 2.239], [8.2, 0.589, 9.78], [6.238, 9.206, 7.671], [8.339, 4.677, 3.557], [3.671, 5.24, 5.238], [8.287, 9.227, 2.738], [10.158, 3.202, 7.792], [11.171, 6.839, 0.309], [3.654, 9.541, 7.299], [8.461, 7.611, 7.602], [6.545, 2.481, 10.642], [4.298, 2.589, 3.977], [1.423, 0.88, 4.328], [4.986, 0.222, 8.538], [11.176, 7.61, 8.988], [5.715, 8.992, 3.527], [1.312, 2.311, 2.063], [8.906, 3.177, 10.036], [4.597, 9.093, 9.714], [1.769, 6.191, 9.946], [7.288, 4.319, 1.171]], "Si": [[0.259, 1.378, 10.65], [8.534, 10.517, 3.672], [9.412, 10.849, 10.009], [0.664, 6.16, 1.65], [0.192, 6.448, 10.044], [5.456, 7.993, 10.603], [1.245, 1.095, 5.926], [7.14, 5.211, 2.587], [4.631, 1.701, 2.683], [7.013, 2.73, 0.913], [3.501, 10.558, 6.038], [5.649, 10.537, 4.019], [1.589, 10.656, 3.777], [0.606, 4.048, 5.501], [2.955, 5.047, 6.656], [10.728, 10.053, 5.597], [0.398, 3.443, 2.715], [2.084, 1.075, 1.428], [4.087, 4.666, 8.726], [7.738, 2.101, 9.548], [10.336, 3.624, 9.313], [6.461, 5.035, 7.12], [4.944, 9.957, 8.361], [6.915, 7.752, 7.927], [9.415, 0.665, 1.306], [9.305, 3.657, 4.336]]}}, "run_times": ["melt and quench on the learned potential PET-MAD-S 1.6, 6 runs (97 to 103 atoms): 6,560 to 7,535 s each on 4 vCPUs (AMD EPYC).", "r²SCAN+rVV10 relaxation in VASP, 6 runs (97 to 103 atoms): 389 to 2,500 s each on 16 vCPUs (AMD EPYC, Intel Xeon).", "r²SCAN response to a field in VASP, 4 runs (99 to 103 atoms): 1,101 to 1,928 s each on 16 vCPUs (AMD EPYC).", "r²SCAN response to a field in VASP (again, by damped steps, as the Born charges had missed their sum rule), 3 runs (99 to 101 atoms): 1,302 to 2,018 s each on 16 vCPUs (AMD EPYC, Intel Xeon).", "r²SCAN+rVV10 force constants in VASP, 4 runs (99 to 103 atoms): 802 to 1,785 s each on 16 vCPUs (AMD EPYC, Intel Xeon).", "r²SCAN+rVV10 elastic constants in VASP, 6 runs (97 to 103 atoms): 1,304 to 3,002 s each on 16 vCPUs (AMD EPYC, Intel Xeon).", "HSE06 levels in VASP, 4 runs (99 to 103 atoms): 136 to 194 s each on 16 vCPUs (AMD EPYC, Intel Xeon).", "r²SCAN optical spectrum in VASP, 4 runs (99 to 103 atoms): 485 to 840 s each on 16 vCPUs (AMD EPYC)."]}